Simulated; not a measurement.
{"property": "formation energy and charge levels of a defect in a 2D semiconductor or insulator", "host": "monolayer PdS₂ (pentagonal)", "formula": "PdS2", "defect": "Ge on a site of S", "symbol": "Ge_S", "series": ["Atoms on a site of S, in monolayer PdS₂, with what is put in changing", "Monolayers with Ge on the site of an anion, with the host changing"], "method": "Plane-wave PAW DFT in our DFT code, on a free-standing monolayer that repeats only in its plane, with no symmetry and no vibrations. r²SCAN+rVV10 made 71 rough relaxations in a cell of 48 sites at one k-point, from different sites, remade bonds, random moves and net spins, and from the lowest neutral shapes among 120 relaxations in a learned potential. The search had no starts from the learned potential PET-MAD. In 3,051 other cases its starts gave a neutral form over 0.1 eV (4% of a typical gap) below the other first starts' in 1.0%, and such a form of another defect in 2.4%. That test covered only neutral states. r²SCAN+rVV10 relaxed the lowest few at each charge in the main cell of 72 sites at Γ, and HSE06, which has no dispersion here, relaxed the lowest few of those, and each charge's shape at the next. r²SCAN+rVV10 also tried HSE06's lowest. rev-vdW-DF2 relaxed only r²SCAN+rVV10's lowest, or failing that HSE06's. Each of these three functionals has its own lattice, which is held. Forces were brought under 0.025 eV/Å. The charges from −2 to +2 were tried. The screened hybrid is a single point on HSE06's structure. It is r²SCAN with a share of exact exchange that follows the sheet's calculated screening, from 7% at short range to 100% at long range. Spin–orbit coupling is only in the values that name it, which are single points with any moment along the normal. Each listed charge's lowest state in the main cell was tested by our DFT code's search for lower electronic states. A charged cell is corrected to a lone defect by our own form of the dielectric-slab correction (after Komsa and others, Phys. Rev. X 4, 031044), with r²SCAN+rVV10's static polarisabilities and the far atoms' potentials. The large cell has 180 sites.", "lab_check_and_known_error": "This kind missed its lab check for levels, sites and ionisation energies, and passed it for the type of doping. The levels were measured by tunnelling in Mo and W dichalcogenides on substrates, while these sheets are free, and are themselves uncertain by 0.1 to 0.35 eV. With spin–orbit shifts added, HSE06's one-electron levels missed 21 measured depths by 0.30 eV on average (14% of the gap, against a mark of 10%), mostly by being shallower, and ordered 87% of clearly different pairs rightly. Its charge transition levels missed 12 by 0.29 eV (15%), the screened hybrid's by 0.27 (14%), and both ordered only 55% rightly. HSE06 had the measured type of doping in 24 of 26 cases, and the site, shape or spin in 10 of 14, some of them measured on thicker crystals, and two hosts' ionisation energies missed by 3% on average. Before doubtful measurements were set aside those were 25 of 29, 10 of 15 and, for three hosts, 6%. No formation energy was checked against a measurement. In r²SCAN+rVV10, and mostly in Mo and W dichalcogenides, a cell about twice as large moved formation energies and levels by 0.02 eV on average (under 1% of the mean energy or gap), though a shallow carrier's can move by 0.2. In that functional VASP repeated 49 formation energies to 0.02 eV on average (0.7% of their mean size), and 99 levels to under 0.01 eV (0.3% of the gap). In 59 cases from across this kind, a search with three times the starts found an HSE06 state that was over 0.1 eV lower (4% of a typical gap) at 10 of 195 charges, by up to 0.85 eV, though at none in a Mo or W dichalcogenide.", "definitions": "A defect counts as named while its guests stay near their sites and no other atom leaves its own by most of a bond. Other defects of the same atoms, such as swaps, weren't searched in full. Charge transition levels are thermodynamic, between the lowest shapes and spins found at each charge, and include the weakly screened energy of charging a sheet in vacuum. Of the band gaps, only the screened hybrid's and G₀W₀'s have that energy too, so a level just beyond another method's edge (a negative depth) can be inside a free sheet's gap. The screened hybrid's depths can be a few tenths of an eV too large, as its gap is mostly wider than G₀W₀'s and lacks spin–orbit coupling. A substrate or a dielectric would narrow the gap, and make donors and acceptors shallower. A carrier spreads over the cell if its mean weight on the outer half of the atoms is over 60% of that on all. A charge that is only such a carrier isn't counted, and a method that doesn't hold a charge has no value for its levels. A defect that is positive at mid-gap acts as a donor, and one that is negative as an acceptor, while a neutral one may still be a deep trap. There two charges are given where a level lies within 0.1 eV, and a neutral defect's spread carrier counts as given up. The screening length is 2π times the in-plane polarisability. One-electron levels are Kohn–Sham eigenvalues above that method's valence band, aligned by the far atoms with no charge correction. They're among the ten bands on either side of the last filled one, less those that spread over the cell. Without spin or spin–orbit coupling each holds two electrons. HSE06's solid reservoirs have r²SCAN+rVV10's cells, which are scaled to its own minimum unless they hold layers, chains or molecules. In a limit that is rich in one of the host's elements, the monolayer sets the other's, and no further compound is considered. A method in which the monolayer is unstable against its elements has no such limits. Heights count from the bent sheet, and nearest atoms are in Å from the defect's middle, with z along the normal. Moments are Hirshfeld's. A small v is a vacancy.", "notes": ["HSE06 suits metals poorly, so its formation energies that rest on metallic Pd are less sure, though the levels don't rest on that. In HSE06, r²SCAN+rVV10 and rev-vdW-DF2 that metal has a cohesion of about 3.0, 4.4 and 4.0 eV an atom.", "At the charge +2, r²SCAN+rVV10 didn't hold a further hole at the defect.", "At the charge +1, r²SCAN+rVV10 didn't hold a further hole at the defect.", "In r²SCAN+rVV10 the level to the charge -2 lies well inside the conduction band, and isn't listed.", "In HSE06 the charge -1 is stable over less than 0.15 eV, which is within the method's error."], "host_values": {"lattice_constants_Å": {"HSE06": [5.427, 5.524], "r²SCAN+rVV10": [5.407, 5.526], "rev-vdW-DF2": [5.435, 5.551]}, "bonds_in_HSE06_Å": {"S–S": [2.08], "Pd–S": [2.31, 2.32]}, "band_gap_eV": {"HSE06": 2.19, "screened hybrid": 2.76, "r²SCAN+rVV10": 1.44, "rev-vdW-DF2": 1.3, "r²SCAN+rVV10 with spin–orbit coupling": 1.41, "G₀W₀ from r²SCAN, on HSE06's structure": 2.49}, "valence_band_from_the_vacuum_eV": {"HSE06": -6.2, "screened hybrid": -6.53, "r²SCAN+rVV10": -5.75, "rev-vdW-DF2": -5.78, "r²SCAN+rVV10 with spin–orbit coupling": -5.75}, "static_screening_length_in_r²SCAN+rVV10_Å": 24.8, "formation_energy_eV_per_formula_unit": {"HSE06": -1.29, "r²SCAN+rVV10": -0.65, "rev-vdW-DF2": -0.58}}, "formation_energy_when_neutral_eV": {"from diamond-structure Ge and α-S": {"HSE06": 0.82, "r²SCAN+rVV10": 0.87, "rev-vdW-DF2": 0.72, "r²SCAN+rVV10 in the large cell": 0.86}, "on the two limits": "They are lower bounds, since a guest's own compounds with the host's elements may form first, which can raise them by several eV.", "S-rich, with Ge from diamond-structure Ge": {"HSE06": 0.82, "r²SCAN+rVV10": 0.87, "rev-vdW-DF2": 0.72}, "Pd-rich, with Ge from diamond-structure Ge": {"HSE06": 0.17, "r²SCAN+rVV10": 0.55, "rev-vdW-DF2": 0.43}}, "charge_with_the_Fermi_level_at_mid_gap": {"HSE06": "0", "screened hybrid": "0", "r²SCAN+rVV10": "0", "rev-vdW-DF2": "0"}, "charges_stable_within_the_gap": {"HSE06": [0, -1], "screened hybrid": [0, -1]}, "charge_transition_levels": [{"transition": "(0/-1)", "from_the_vacuum_eV": {"HSE06": -4.08, "screened hybrid": -4.19, "r²SCAN+rVV10": -4.18, "rev-vdW-DF2": -4.3, "r²SCAN+rVV10 with spin–orbit coupling": -4.18, "r²SCAN+rVV10 in the large cell": -4.17}, "above_the_valence_band_eV": {"HSE06": 2.12, "screened hybrid": 2.34, "r²SCAN+rVV10": 1.57, "rev-vdW-DF2": 1.48, "r²SCAN+rVV10 with spin–orbit coupling": 1.56, "r²SCAN+rVV10 in the large cell": 1.58}, "below_the_conduction_band_eV": {"HSE06": 0.07, "screened hybrid": 0.42, "r²SCAN+rVV10": -0.13, "rev-vdW-DF2": -0.18, "r²SCAN+rVV10 with spin–orbit coupling": -0.15, "r²SCAN+rVV10 in the large cell": -0.14}}], "agreement_of_the_methods": "HSE06, r²SCAN+rVV10 and rev-vdW-DF2 agree on the sign of the formation energy from the elements, and span 0.15 eV, or 17% of the largest. HSE06, screened hybrid, r²SCAN+rVV10 and rev-vdW-DF2 agree on its charge at mid-gap. From the vacuum, the 4 functionals' (0/-1) levels span 0.22 eV, or 10% of HSE06's gap.", "states": [{"charge": 0, "method": "HSE06", "net_spin_μB": 0, "structure": "One Ge lies 0.75 Å inwards and 0.09 Å sideways from a site of S, with 1 S at 2.19 Å and 2 Pd at 2.31 Å. The sheet bends by 0.5 Å across the cell.", "Bader_charges_e": ["Ge +0.91"], "one_electron_levels_in_the_gap_eV": {"HSE06": ["2.03: empty, 38% on S, 37% on Pd, 25% on Ge"], "r²SCAN+rVV10 with spin–orbit coupling": ["1.28 (×2): empty"]}, "nearest_atoms": ["Ge 0.00 0.00 -0.54", "S -1.40 1.46 -1.37", "Pd -0.71 -2.20 -0.51", "Pd 2.20 0.72 -0.47", "S 2.71 -1.49 -0.98", "S 1.45 -2.66 0.23", "S 1.47 2.80 0.14", "S -2.85 -1.52 -1.06", "Pd -3.38 0.68 -0.43", "Pd -0.67 3.49 -0.50"]}, {"charge": -1, "method": "HSE06", "net_spin_μB": 1, "structure": "One Ge lies on a site of S, with 1 S at 2.27 Å and 2 Pd at 2.38 Å.", "largest_moments_μB": ["Ge 0.40", "Pd 0.13", "Pd 0.12", "S 0.06"], "Bader_charges_e": ["Ge +0.68"], "one_electron_levels_in_the_gap_eV": {"HSE06": ["0.10: up, filled, 66% on S, 32% on Pd", "0.26: up, filled, 61% on S, 29% on Pd, 9% on Ge", "1.21: up, filled, 35% on S, 33% on Ge, 32% on Pd", "0.03: down, filled, 63% on S, 37% on Pd", "0.13: down, filled, 65% on S, 33% on Pd", "0.32: down, filled, 57% on S, 30% on Pd, 12% on Ge"], "r²SCAN+rVV10 with spin–orbit coupling": ["0.07 (×2): filled", "0.15 (×2): filled", "0.92: filled"]}, "charge_correction_eV": 0.7, "nearest_atoms": ["Ge 0.00 0.00 0.52", "S -1.23 1.32 -0.86", "Pd -0.63 -2.22 -0.03", "Pd 2.21 0.68 -0.05", "S 1.53 -2.75 0.63", "S 1.51 2.79 0.49", "S 2.67 -1.51 -0.61", "S -2.71 -1.49 -0.72", "Pd -3.33 0.66 -0.12", "Pd -0.62 3.43 -0.17"]}], "lowest_neutral_shapes_of_the_search": [{"method": "r²SCAN+rVV10, roughly, in the small cell", "above_the_lowest_eV": 0.0, "net_spin_μB": 0, "structure": "One Ge lies 0.73 Å inwards and 0.07 Å sideways from a site of S, with 1 S at 2.19 Å and 2 Pd at 2.31 Å. The sheet bends by 0.4 Å across the cell."}, {"method": "r²SCAN+rVV10, roughly, in the small cell", "above_the_lowest_eV": 1.16, "net_spin_μB": 0, "structure": "One Ge lies 0.50 Å outwards and 0.57 Å sideways from a site of S, with 1 S at 2.31 Å and 3 Pd at 2.45 and 2.95 (×2) Å."}, {"method": "r²SCAN+rVV10, roughly, in the small cell", "above_the_lowest_eV": 1.25, "net_spin_μB": 0, "structure": "One S lies 0.69 Å outwards and 1.05 Å sideways from a site of S, with 1 Ge at 2.20 Å and 2 Pd at 2.42 Å. From it, that site's other neighbours are 1 Pd at 3.93 Å. One Ge lies 0.44 Å inwards and 1.07 Å sideways from a site of S, with 1 S at 2.20 Å and 2 Pd at 2.36 and 2.38 Å. From it, that site's other neighbours are 1 Pd at 3.51 Å. Those two sites are 2.10 Å apart. The sheet bends by 0.8 Å across the cell."}], "run_times": ["r²SCAN+rVV10 single point in our DFT code (48 atoms): 17 s on 4 vCPUs (AMD EPYC).", "r²SCAN+rVV10 rough relaxations of the search, up to eight in turn, in our DFT code, 14 runs (48 atoms): 135 to 1,455 s each on 4 vCPUs (AMD EPYC 9755).", "relaxations with a learned potential, and not DFT (48 atoms): 9 s on one shared H100.", "r²SCAN+rVV10 single point in our DFT code, 4 runs (72 atoms): 18 to 91 s each on 16 vCPUs (AMD EPYC, AMD EPYC 9755).", "r²SCAN+rVV10 relaxation in our DFT code, 7 runs (72 atoms): 76 to 258 s each on 16 vCPUs (AMD EPYC 9755).", "HSE06 single point in our DFT code (72 atoms): 10 s on one H200.", "HSE06 relaxation in our DFT code, 4 runs (72 atoms): 13 to 20 s each on one H100.", "HSE06 search for a lower electronic state in our DFT code, 2 runs (72 atoms): 22 to 32 s each on one H100.", "r²SCAN+rVV10 search for a lower electronic state in our DFT code, 2 runs (72 atoms): 158 to 296 s each on 16 vCPUs (AMD EPYC 9755).", "screened hybrid single point in our DFT code (72 atoms): 20 s on one H100.", "screened hybrid single point with a search for a lower electronic state in our DFT code, 2 runs (72 atoms): 29 to 60 s each on one H100.", "rev-vdW-DF2 single point in our DFT code (72 atoms): 16 s on 16 vCPUs (AMD EPYC).", "rev-vdW-DF2 relaxation with a search for a lower electronic state in our DFT code, 2 runs (72 atoms): 80 to 180 s each on 16 vCPUs (AMD EPYC 9755).", "r²SCAN+rVV10 spin–orbit single point in our DFT code (72 atoms): 13 s on one H100.", "r²SCAN+rVV10 spin–orbit single point with a search for a lower electronic state in our DFT code, 2 runs (72 atoms): 13 to 19 s each on one H100.", "r²SCAN+rVV10 single point in our DFT code (180 atoms): 10 s on one H200.", "r²SCAN+rVV10 relaxation in our DFT code, 2 runs (180 atoms): 24 to 25 s each on one H100."]}